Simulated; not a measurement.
{"material": "amorphous SiO₂/largely crystalline HfO₂ with an oxide layer of 75% Ga and 25% Nd", "family": "dipole layers between amorphous silica and largely crystalline hafnia", "design": {"dopant": "Ga", "codopant": "Nd", "share": 25}, "added_cations_1e14_per_cm2": {"Ga": 5.44, "Nd": 1.81}, "method": "Learned potentials made this structure. NEP89 quenched the two films, and PET-MAD relaxed them, and then, with every mass set to 25 u, melted the middle of the stack at 5000 K, held it at 3200 K for 4.5 ps, cooled it to 1400 K in 9 ps and then to 100 K, and relaxed it. r²SCAN in our DFT code at 500 eV (PAW, Γ point, dipole correction) then relaxed it for up to 12 steps, towards 0.12 eV/Å. Atoms tagged 0 stayed where the potentials put them, and those tagged 2 moved as one body. The undoped stacks' and crystalline oxides' values were calculated beforehand in our DFT code, with the same PAW files. A threshold shift is the vacuum step of a blank, which is the same stack with a layer of HfO₂, less this stack's. The learned potential is poor for open 4f shells, so it melted La in place of Nd, and only the DFT relaxation tells the two apart. There Nd is trivalent, with its 4f electrons held in the core, so their levels are left out of the gap.", "check_against_measurements": "This method missed its check: for six elements, differences between mean shifts were 0.32 V off, where 0.25 was allowed and predicting no change gives 0.44. That supports a large change's direction, and not its size. The other quantities are unchecked. No measured shift was compared for Ga. No measured shift was compared for Nd.", "limits": "There is no silicon channel, gate metal or fixed charge, and the layer was put at the interface by hand. The potentials have no explicit long-range electrostatics. PET-MAD's energies favour large dipoles more than r²SCAN's do, so it probably exaggerates differences between layers. The slab's free faces can set its gap. The melt's height is fixed by an assumed volume for each oxide, which the added thickness mostly repeats.", "note": "This is one small glass. Its step scatters from glass to glass by 0.6 to 1.2 V, depending on the layer, so only the mean of many is a prediction. A state's shares are as our DFT code divides it among the atoms, and another division would give other shares.", "caution": "Some of these results are doubtful; see the notes after them.", "zero_of_the_shifts": "The blank only adds HfO₂ to HfO₂, which should shift nothing, yet its vacuum step lies 0.26 ± 0.05 V from that of the stack with no layer, for an unknown cause. So the zero of these shifts is unsure by about that much, and those from the blank were mostly more negative than the measured ones. This layer's mean shift is negative from the blank and positive from the stack with no layer, so the calculation doesn't show which way it moves a threshold.", "threshold_shift_of_all_cells_V": {"mean": -0.177, "standard_error": 0.075, "cells": 128, "mean_from_the_stack_with_no_layer": 0.088}, "r2SCAN": {"vacuum_step_hafnia_less_silica_eV": -1.767, "slab_gap_eV": 4.26, "highest_filled_state_shares": {"O": 0.94, "Si": 0.0, "Hf": 0.03, "Ga": 0.02, "Nd": 0.0}, "lowest_empty_state_shares": {"O": 0.49, "Si": 0.01, "Hf": 0.41, "Ga": 0.07, "Nd": 0.01}, "threshold_shift_V": 1.019, "largest_force_left_eV_per_angstrom": 0.103, "dopants": {"Ga": {"effective_coordination_number": 4.17, "oxygen_bond_angstrom": 1.866, "share_of_its_oxygens_on_Si": 0.3, "share_of_its_oxygens_on_Hf": 0.61}, "Nd": {"effective_coordination_number": 5.6, "oxygen_bond_angstrom": 2.392, "share_of_its_oxygens_on_Si": 0.4, "share_of_its_oxygens_on_Hf": 0.4}}, "Si_O_Si_bridges": 41, "oxygens_on_one_Si": 14, "O_O_bonds": 0}, "structure_from_the_learned_potentials": {"cell_angstrom": [10.5, 10.5, 29.0], "elements": "O Si Si O Si Si O O O O O O O O Si Si O Si O O Si O Si O O O O O O O O O Si Si Si Si O Si O O O O O O O O O Si Si Si O O Si O Si Si Si O O Si O Si O O O O O O O O Si O O O O Hf O Hf Hf O O Hf O O Hf O O O O O O O O O Hf O O O O Hf Hf O Hf Hf Hf O O Hf O Hf O O Hf Hf Hf O Hf O Hf Hf O Hf O O O O O O O O O O O O Hf O O Hf O O Hf Hf O O Ga O Nd O Ga O Ga O O Ga O Ga O O Ga O Nd O O O", "tags": "00111101010010011110101010000111100000111001111110000100010111100000100121211221211121122222111212121221122221222221121211111112212111122221121211111111111111111111", "positions_angstrom": [[3.792, 8.636, 7.806], [7.759, 6.128, 6.073], [9.056, 1.108, 9.5], [0.889, 0.265, 14.616], [10.426, 8.78, 9.024], [1.348, 8.084, 11.597], [2.529, 9.743, 5.877], [4.048, 5.174, 10.053], [0.84, 8.974, 7.681], [9.597, 7.38, 9.101], [9.82, 1.981, 8.209], [0.315, 0.647, 6.189], [5.184, 8.167, 10.182], [5.934, 2.507, 5.783], [5.158, 8.145, 8.548], [4.886, 5.698, 14.105], [7.386, 8.288, 16.494], [3.128, 1.317, 9.247], [4.301, 2.964, 11.704], [5.305, 6.587, 8.165], [0.526, 1.867, 14.539], [7.894, 6.068, 7.684], [7.422, 4.22, 10.595], [7.062, 10.428, 5.737], [6.361, 3.267, 9.761], [6.581, 5.103, 5.625], [7.075, 1.338, 7.935], [5.059, 8.904, 5.5], [7.426, 7.683, 5.664], [0.789, 6.548, 11.546], [0.544, 8.967, 12.706], [7.435, 1.029, 10.136], [9.513, 2.777, 12.038], [0.003, 4.905, 6.212], [1.467, 10.311, 6.962], [2.9, 5.617, 6.006], [6.392, 8.9, 7.805], [5.436, 4.038, 6.091], [6.69, 5.567, 10.995], [2.907, 8.131, 11.891], [9.809, 1.74, 10.811], [0.161, 3.307, 6.059], [8.515, 2.015, 5.886], [7.998, 3.355, 11.851], [1.006, 8.775, 10.195], [0.706, 5.662, 14.001], [2.718, 2.92, 9.635], [0.939, 5.228, 12.468], [6.199, 1.741, 9.201], [7.073, 1.446, 6.317], [10.377, 5.223, 7.811], [4.625, 1.343, 8.515], [3.629, 8.592, 6.17], [8.719, 4.75, 9.743], [6.535, 8.962, 6.166], [9.963, 1.967, 6.589], [4.356, 5.309, 8.43], [2.44, 4.566, 12.027], [9.2, 5.596, 5.491], [3.291, 3.84, 10.823], [3.251, 0.447, 10.573], [0.76, 9.175, 14.286], [9.428, 10.055, 9.193], [1.372, 5.433, 5.538], [4.016, 4.548, 5.419], [2.956, 5.472, 7.632], [5.168, 4.098, 7.706], [2.117, 0.875, 8.036], [9.798, 2.075, 13.48], [3.246, 7.139, 5.599], [9.157, 5.873, 8.664], [5.985, 6.245, 15.162], [4.236, 7.513, 23.581], [0.772, 3.885, 19.877], [0.738, 10.327, 23.536], [5.84, 0.366, 19.392], [4.067, 1.341, 19.925], [0.738, 3.708, 22.046], [4.238, 8.959, 22.059], [8.514, 5.4, 15.057], [5.99, 5.122, 21.564], [2.399, 5.26, 19.505], [9.544, 3.673, 17.962], [5.678, 2.147, 18.205], [4.237, 3.707, 22.048], [0.55, 1.175, 19.152], [2.717, 1.47, 17.759], [5.99, 10.372, 21.574], [0.737, 5.073, 23.521], [7.735, 10.327, 23.535], [7.74, 5.074, 23.521], [2.488, 5.121, 21.565], [5.87, 7.2, 18.7], [9.654, 9.076, 18.087], [2.457, 0.075, 19.418], [7.735, 2.269, 23.577], [7.387, 2.851, 15.913], [7.735, 7.514, 23.579], [7.91, 1.108, 18.894], [5.987, 6.369, 23.151], [7.917, 7.875, 18.279], [4.236, 2.267, 23.579], [0.738, 8.961, 22.061], [10.054, 6.414, 15.503], [0.903, 2.716, 17.895], [2.488, 2.592, 21.764], [9.488, 7.846, 21.769], [7.738, 8.96, 22.06], [9.486, 10.373, 21.579], [6.21, 5.369, 19.436], [5.987, 7.846, 21.768], [2.487, 10.374, 21.576], [9.487, 6.368, 23.151], [9.486, 1.126, 23.16], [2.487, 6.369, 23.151], [3.389, 5.652, 14.697], [9.518, 5.145, 19.382], [0.738, 2.269, 23.575], [9.452, 10.45, 19.499], [5.987, 1.122, 23.158], [2.286, 9.331, 17.821], [0.878, 7.869, 18.284], [5.248, 9.264, 14.371], [5.251, 9.919, 17.784], [0.648, 6.398, 19.642], [7.964, 6.401, 19.737], [0.822, 9.226, 19.986], [9.486, 2.594, 21.765], [4.242, 10.325, 23.533], [4.162, 9.282, 19.942], [4.238, 5.073, 23.521], [2.968, 6.984, 18.807], [9.5, 6.547, 17.657], [7.662, 9.263, 19.858], [7.582, 2.865, 17.822], [9.488, 5.121, 21.563], [5.986, 2.594, 21.765], [7.736, 3.708, 22.046], [2.488, 7.847, 21.769], [4.325, 4.266, 19.797], [3.724, 2.944, 13.595], [2.487, 1.124, 23.158], [7.702, 3.891, 19.872], [0.738, 7.513, 23.58], [4.343, 8.199, 18.365], [2.55, 3.967, 17.941], [3.672, 10.368, 15.947], [6.641, 4.728, 17.578], [2.785, 7.093, 15.603], [1.338, 6.694, 16.632], [3.965, 2.712, 18.596], [10.47, 4.069, 11.939], [1.818, 2.708, 14.049], [6.993, 4.602, 15.573], [4.927, 6.628, 12.805], [5.216, 6.533, 11.063], [4.219, 7.903, 16.476], [2.262, 8.672, 14.736], [5.916, 8.081, 15.54], [5.337, 4.119, 14.136], [4.342, 9.761, 12.237], [0.282, 2.271, 16.081], [10.117, 8.34, 15.05], [4.111, 1.135, 13.973]]}, "structure_after_r2SCAN": {"cell_angstrom": [10.5, 10.5, 29.0], "elements": "O Si Si O Si Si O O O O O O O O Si Si O Si O O Si O Si O O O O O O O O O Si Si Si Si O Si O O O O O O O O O Si Si Si O O Si O Si Si Si O O Si O Si O O O O O O O O Si O O O O Hf O Hf Hf O O Hf O O Hf O O O O O O O O O Hf O O O O Hf Hf O Hf Hf Hf O O Hf O Hf O O Hf Hf Hf O Hf O Hf Hf O Hf O O O O O O O O O O O O Hf O O Hf O O Hf Hf O O Ga O Nd O Ga O Ga O O Ga O Ga O O Ga O Nd O O O", "tags": "00111101010010011110101010000111100000111001111110000100010111100000100121211221211121122222111212121221122221222221121211111112212111122221121211111111111111111111", "positions_angstrom": [[3.792, 8.636, 7.806], [7.759, 6.128, 6.073], [9.031, 1.098, 9.479], [0.754, 0.197, 14.554], [10.421, 8.78, 9.019], [1.348, 8.036, 11.566], [2.529, 9.743, 5.877], [4.021, 5.163, 10.042], [0.84, 8.974, 7.681], [9.593, 7.38, 9.098], [9.82, 1.981, 8.209], [0.315, 0.647, 6.189], [5.171, 8.165, 10.189], [5.934, 2.507, 5.783], [5.158, 8.145, 8.548], [4.748, 5.534, 14.103], [7.304, 8.181, 16.389], [3.128, 1.316, 9.236], [4.308, 2.934, 11.643], [5.305, 6.587, 8.165], [0.421, 1.799, 14.49], [7.894, 6.068, 7.684], [7.406, 4.244, 10.571], [7.062, 10.428, 5.737], [6.362, 3.274, 9.735], [6.581, 5.103, 5.625], [7.075, 1.338, 7.935], [5.059, 8.904, 5.5], [7.426, 7.683, 5.664], [0.849, 6.482, 11.455], [0.478, 8.838, 12.684], [7.401, 1.011, 10.127], [9.452, 2.769, 12.014], [0.003, 4.905, 6.212], [1.467, 10.311, 6.962], [2.9, 5.617, 6.006], [6.392, 8.9, 7.805], [5.436, 4.038, 6.091], [6.68, 5.608, 10.928], [2.902, 8.123, 11.888], [9.76, 1.73, 10.797], [0.161, 3.307, 6.059], [8.515, 2.015, 5.886], [7.952, 3.377, 11.836], [0.999, 8.775, 10.192], [0.657, 5.652, 13.934], [2.701, 2.915, 9.593], [0.922, 5.183, 12.415], [6.19, 1.743, 9.196], [7.073, 1.446, 6.317], [10.377, 5.223, 7.811], [4.625, 1.343, 8.515], [3.629, 8.592, 6.17], [8.722, 4.75, 9.739], [6.535, 8.962, 6.166], [9.963, 1.967, 6.589], [4.356, 5.309, 8.43], [2.412, 4.466, 12.021], [9.2, 5.596, 5.491], [3.281, 3.816, 10.787], [3.252, 0.46, 10.568], [0.664, 9.106, 14.254], [9.412, 10.046, 9.181], [1.372, 5.433, 5.538], [4.016, 4.548, 5.419], [2.956, 5.472, 7.632], [5.168, 4.098, 7.706], [2.117, 0.875, 8.036], [9.696, 2.05, 13.451], [3.246, 7.139, 5.599], [9.157, 5.873, 8.664], [5.89, 6.12, 15.095], [4.168, 7.489, 23.484], [0.708, 3.846, 19.776], [0.67, 10.303, 23.439], [5.775, 0.313, 19.289], [3.99, 1.294, 19.83], [0.67, 3.683, 21.949], [4.17, 8.935, 21.962], [8.444, 5.341, 14.993], [5.922, 5.098, 21.467], [2.33, 5.213, 19.409], [9.488, 3.637, 17.88], [5.638, 2.125, 18.18], [4.169, 3.682, 21.951], [0.497, 1.121, 19.051], [2.679, 1.399, 17.631], [5.922, 10.348, 21.477], [0.669, 5.048, 23.424], [7.668, 10.302, 23.438], [7.672, 5.049, 23.424], [2.42, 5.097, 21.468], [5.79, 7.151, 18.617], [9.578, 9.022, 18.003], [2.397, 0.029, 19.305], [7.667, 2.245, 23.48], [7.32, 2.779, 15.841], [7.667, 7.489, 23.482], [7.867, 1.05, 18.775], [5.919, 6.344, 23.054], [7.838, 7.821, 18.186], [4.168, 2.243, 23.482], [0.67, 8.936, 21.964], [9.982, 6.348, 15.439], [0.839, 2.667, 17.817], [2.42, 2.568, 21.666], [9.42, 7.822, 21.672], [7.67, 8.936, 21.962], [9.418, 10.348, 21.482], [6.133, 5.319, 19.341], [5.919, 7.822, 21.671], [2.419, 10.349, 21.479], [9.419, 6.343, 23.054], [9.418, 1.101, 23.063], [2.419, 6.344, 23.054], [3.269, 5.547, 14.721], [9.442, 5.119, 19.287], [0.67, 2.245, 23.478], [9.388, 10.399, 19.402], [5.919, 1.097, 23.06], [2.232, 9.265, 17.725], [0.802, 7.825, 18.21], [5.167, 9.158, 14.292], [5.16, 9.89, 17.674], [0.579, 6.356, 19.561], [7.882, 6.366, 19.655], [0.76, 9.186, 19.888], [9.419, 2.57, 21.668], [4.174, 10.301, 23.436], [4.109, 9.242, 19.842], [4.171, 5.048, 23.424], [2.903, 6.944, 18.75], [9.415, 6.498, 17.586], [7.589, 9.23, 19.763], [7.546, 2.806, 17.744], [9.42, 5.097, 21.466], [5.918, 2.569, 21.667], [7.668, 3.684, 21.949], [2.42, 7.823, 21.672], [4.253, 4.223, 19.715], [3.618, 2.806, 13.495], [2.419, 1.099, 23.061], [7.639, 3.856, 19.782], [0.67, 7.489, 23.483], [4.267, 8.151, 18.272], [2.496, 3.903, 17.848], [3.607, 10.222, 15.842], [6.593, 4.68, 17.498], [2.687, 7.022, 15.557], [1.253, 6.603, 16.596], [3.903, 2.659, 18.492], [10.435, 4.038, 11.908], [1.719, 2.625, 14.001], [6.934, 4.531, 15.519], [4.783, 6.401, 12.77], [5.177, 6.515, 11.059], [4.145, 7.833, 16.389], [2.156, 8.621, 14.75], [5.838, 7.962, 15.434], [5.165, 3.947, 14.174], [4.348, 9.735, 12.163], [0.177, 2.2, 16.032], [10.016, 8.278, 15.025], [3.963, 0.977, 13.838]]}, "notes_on_the_results": {"known_limit": "Where our DFT code holds a lanthanide's 4f shell in the core, it uses pslibrary's PAW files with an added f projector. That projector was set by agreement with VASP, so a repeat in VASP isn't wholly independent. "}, "run_times": ["melt and quench of 2 cells with the learned potential PET-MAD, 64 runs (164 atoms): 2,640 to 5,559 s each on 4 vCPUs (AMD EPYC, Intel Xeon).", "r²SCAN relaxation in our DFT code, 128 runs (164 atoms): 117 to 1,167 s each on 16 vCPUs (AMD EPYC, Intel Xeon).", "HSE06 single point in our DFT code, 4 runs (164 atoms): 481 to 775 s each on 16 vCPUs (AMD EPYC, Intel Xeon)."]}